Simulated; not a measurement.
{"material": "amorphous SiO₂/largely crystalline HfO₂ with an oxide layer of 75% Tc and 25% Na", "family": "dipole layers between amorphous silica and largely crystalline hafnia", "design": {"dopant": "Na", "codopant": "Tc", "share": 75}, "added_cations_1e14_per_cm2": {"Na": 1.81, "Tc": 5.44}, "method": "Learned potentials made this structure. NEP89 quenched the two films, and PET-MAD relaxed them, and then, with every mass set to 25 u, melted the middle of the stack at 5000 K, held it at 3200 K for 4.5 ps, cooled it to 1400 K in 9 ps and then to 100 K, and relaxed it. r²SCAN at 500 eV (PAW, Γ point, dipole correction) then relaxed it for up to 12 steps, towards 0.12 eV/Å. Atoms tagged 0 stayed where the potentials put them, and those tagged 2 moved as one body. The undoped stacks' and crystalline oxides' values were calculated beforehand in the DFT code, with the same PAW files. A threshold shift is the vacuum step of a blank, which is the same stack with a layer of HfO₂, less this stack's. In trials with Tc alone, no chain of bonds joined the silica to the hafnia in 8 of 11 cells. The shift of such a cell is that of two separate faces with the oxide between them, and not of a bonded gate stack.", "check_against_measurements": "This method missed its check: for six elements, differences between mean shifts were 0.32 V off, where 0.25 was allowed and predicting no change gives 0.44. That supports a large change's direction, and not its size. The other quantities are unchecked. No measured shift was compared for Na. No measured shift was compared for Tc.", "limits": "There is no silicon channel, gate metal or fixed charge, and the layer was put at the interface by hand. The potentials have no explicit long-range electrostatics. PET-MAD's energies favour large dipoles more than r²SCAN's do, so it probably exaggerates differences between layers. The slab's free faces can set its gap. The melt's height is fixed by an assumed volume for each oxide, which the added thickness mostly repeats.", "note": "This is one small glass. Its step scatters from glass to glass by 0.6 to 1.2 V, depending on the layer, so only the mean of many is a prediction. A state's shares are as the DFT code divides it among the atoms, and another division would give other shares.", "zero_of_the_shifts": "The blank only adds HfO₂ to HfO₂, which should shift nothing, yet its vacuum step lies 0.26 ± 0.05 V from that of the stack with no layer, for an unknown cause. So the zero of these shifts is unsure by about that much, and those from the blank were mostly more negative than the measured ones.", "r2SCAN": {"vacuum_step_hafnia_less_silica_eV": -0.74, "slab_gap_eV": 1.449, "highest_filled_state_shares": {"Si": 0.0, "O": 0.95, "Hf": 0.05, "Na": 0.0, "Tc": 0.0}, "lowest_empty_state_shares": {"Si": 0.01, "O": 0.48, "Hf": 0.01, "Na": 0.0, "Tc": 0.5}, "threshold_shift_V": -1.043, "largest_force_left_eV_per_angstrom": 1.817, "dopants": {"Na": {"effective_coordination_number": 4.28, "oxygen_bond_angstrom": 2.358, "share_of_its_oxygens_on_Si": 0.14, "share_of_its_oxygens_on_Hf": 0.14}, "Tc": {"effective_coordination_number": 4.01, "oxygen_bond_angstrom": 1.738, "share_of_its_oxygens_on_Si": 0.15, "share_of_its_oxygens_on_Hf": 0.31}}, "Si_O_Si_bridges": 46, "oxygens_on_one_Si": 4, "O_O_bonds": 0}, "structure_from_the_learned_potentials": {"cell_angstrom": [10.5, 10.5, 31.0], "elements": "Si Si Si O O Si O Si O O O O O Si O Si O Si O O O Si O O Si O O O O O Si Si Si O Si Si O Si O O O O Si O Si O O O O O Si Si O O O Si Si O O O Si O O Si O O O O O O O O O O Hf O Hf Hf Hf O O Hf O O O O O O Hf Hf O Hf Hf O O Hf Hf O O Hf Hf Hf O O O Hf O Hf O Hf Hf O O O O O Hf O O Hf O O O O O O O O O O Hf O O O O O Hf O O Hf O O O Hf O Na O Tc O O O O Tc O O O Tc Tc O Tc O Tc O O O O O O O O Na O O O", "tags": "011111111000010101011101111100100011001111100111110000000001000010010111211122221121122112212122121221212111221211121122111121211211222121222221111111111111111111111111111111", "positions_angstrom": [[6.223, 4.49, 6.384], [5.99, 4.315, 9.432], [8.34, 2.644, 10.341], [3.836, 2.751, 12.362], [7.932, 7.839, 15.257], [1.37, 5.652, 10.632], [4.732, 3.659, 10.216], [0.332, 7.232, 12.972], [0.899, 4.995, 9.239], [4.187, 0.811, 5.733], [7.568, 8.087, 5.835], [6.368, 3.982, 7.911], [7.666, 4.291, 5.636], [5.057, 7.151, 12.247], [9.73, 7.758, 7.316], [4.268, 1.218, 11.904], [4.166, 2.169, 7.927], [7.208, 0.495, 12.054], [9.373, 4.705, 7.57], [10.272, 2.274, 16.786], [3.237, 0.156, 12.671], [2.707, 9.141, 12.218], [4.89, 8.663, 6.188], [0.344, 6.066, 11.831], [7.135, 8.678, 14.059], [5.473, 5.817, 9.358], [6.247, 7.57, 13.27], [7.016, 10.24, 10.629], [3.679, 10.112, 8.026], [10.27, 10.38, 7.043], [7.468, 0.124, 9.127], [9.988, 9.17, 8.057], [6.169, 7.696, 6.644], [6.127, 0.39, 8.208], [5.23, 7.385, 9.285], [3.991, 4.196, 11.553], [9.416, 6.224, 5.286], [9.2, 7.764, 5.781], [9.76, 3.303, 9.957], [2.492, 4.703, 11.286], [3.713, 7.948, 12.655], [2.668, 9.411, 10.621], [2.312, 8.404, 9.413], [8.571, 9.499, 8.734], [10.389, 3.931, 8.582], [5.467, 7.823, 10.819], [8.136, 1.592, 9.126], [7.268, 3.87, 10.327], [9.284, 7.576, 13.354], [7.703, 9.873, 13.121], [9.216, 4.729, 5.94], [3.746, 9.859, 6.406], [6.428, 7.874, 8.267], [5.076, 3.48, 5.778], [2.205, 9.547, 5.866], [0.645, 10.102, 5.71], [0.906, 2.618, 6.041], [0.977, 9.071, 8.677], [0.717, 1.18, 5.238], [3.729, 7.786, 8.766], [3.995, 2.358, 6.307], [5.842, 6.102, 6.345], [2.51, 2.918, 5.915], [4.596, 0.791, 8.689], [4.358, 0.959, 10.286], [0.59, 2.769, 7.661], [10.373, 3.712, 5.364], [1.862, 7.084, 10.183], [10.183, 8.895, 5.015], [6.271, 9.444, 15.265], [5.742, 0.997, 12.531], [4.789, 5.512, 12.197], [9.737, 4.719, 24.163], [7.829, 3.81, 18.518], [0.867, 10.277, 20.516], [2.914, 5.786, 16.12], [0.988, 0.584, 24.456], [6.237, 8.493, 25.553], [2.733, 3.246, 25.555], [6.237, 9.967, 24.164], [2.471, 0.888, 20.254], [9.772, 2.367, 21.879], [6.236, 1.994, 23.97], [4.457, 3.432, 22.116], [4.416, 8.588, 21.799], [4.485, 1.95, 25.928], [0.987, 1.955, 25.928], [4.508, 0.93, 22.313], [6.074, 2.155, 21.907], [9.736, 3.248, 25.555], [2.738, 9.969, 24.169], [9.78, 7.477, 21.81], [6.234, 3.245, 25.555], [7.877, 3.337, 22.052], [0.987, 7.203, 25.929], [9.74, 8.497, 25.557], [6.18, 7.644, 21.737], [2.737, 1.997, 23.97], [7.855, 0.83, 22.355], [4.486, 0.583, 24.455], [4.484, 5.831, 24.448], [7.983, 10.054, 20.78], [6.24, 7.243, 23.966], [4.475, 6.083, 22.349], [7.982, 1.95, 25.926], [10.167, 7.908, 18.433], [6.729, 1.2, 20.038], [2.762, 2.146, 21.804], [7.988, 7.2, 25.922], [0.986, 5.836, 24.452], [7.833, 4.714, 20.624], [0.983, 4.397, 25.982], [6.079, 3.527, 20.241], [0.888, 6.082, 22.283], [8.208, 2.094, 14.892], [4.485, 4.391, 25.976], [1.09, 4.867, 20.586], [2.842, 3.15, 16.829], [9.743, 1.999, 23.971], [2.737, 8.495, 25.555], [2.77, 3.634, 20.243], [1.117, 9.204, 18.808], [6.218, 6.064, 20.422], [9.544, 8.898, 20.2], [7.985, 4.392, 25.977], [8.056, 8.612, 22.24], [9.739, 9.969, 24.168], [1.383, 5.064, 18.329], [8.242, 6.052, 22.122], [6.236, 4.716, 24.163], [2.834, 7.516, 21.925], [1.123, 8.653, 21.742], [4.488, 7.198, 25.922], [2.735, 7.246, 23.968], [9.747, 7.249, 23.969], [8.314, 8.732, 17.801], [7.985, 5.831, 24.45], [0.947, 0.877, 22.355], [2.733, 4.719, 24.166], [7.986, 0.581, 24.455], [4.489, 9.64, 25.98], [7.985, 9.641, 25.981], [0.989, 9.645, 25.985], [4.436, 4.878, 20.669], [8.189, 1.781, 11.733], [2.514, 1.631, 14.84], [1.051, 3.378, 22.044], [2.392, 8.954, 16.717], [0.574, 6.449, 14.436], [5.818, 9.917, 17.788], [9.486, 6.514, 16.787], [2.776, 6.21, 20.418], [2.851, 4.753, 17.441], [7.887, 1.266, 17.706], [6.001, 7.323, 17.216], [4.271, 5.005, 18.402], [9.287, 6.489, 15.037], [6.915, 2.328, 18.573], [10.179, 6.504, 19.919], [9.695, 1.444, 15.409], [3.065, 8.656, 15.196], [6.744, 8.788, 16.971], [9.495, 10.27, 15.744], [0.39, 1.622, 14.168], [6.548, 8.885, 20.222], [9.689, 0.973, 20.405], [9.735, 3.934, 20.434], [1.249, 8.555, 12.71], [5.477, 2.448, 17.699], [8.575, 5.051, 14.637], [3.416, 1.376, 18.333], [0.872, 8.021, 16.683], [3.5, 8.353, 17.833], [2.331, 0.189, 16.738]]}, "structure_after_r2SCAN": {"cell_angstrom": [10.5, 10.5, 31.0], "elements": "Si Si Si O O Si O Si O O O O O Si O Si O Si O O O Si O O Si O O O O O Si Si Si O Si Si O Si O O O O Si O Si O O O O O Si Si O O O Si Si O O O Si O O Si O O O O O O O O O O Hf O Hf Hf Hf O O Hf O O O O O O Hf Hf O Hf Hf O O Hf Hf O O Hf Hf Hf O O O Hf O Hf O Hf Hf O O O O O Hf O O Hf O O O O O O O O O O Hf O O O O O Hf O O Hf O O O Hf O Na O Tc O O O O Tc O O O Tc Tc O Tc O Tc O O O O O O O O Na O O O", "tags": "011111111000010101011101111100100011001111100111110000000001000010010111211122221121122112212122121221212111221211121122111121211211222121222221111111111111111111111111111111", "positions_angstrom": [[6.223, 4.49, 6.384], [5.972, 4.34, 9.424], [8.324, 2.64, 10.326], [3.832, 2.843, 12.307], [7.8, 7.91, 15.138], [1.325, 5.666, 10.604], [4.634, 3.766, 10.136], [0.199, 7.286, 12.816], [0.946, 4.959, 9.209], [4.187, 0.811, 5.733], [7.568, 8.087, 5.835], [6.368, 3.982, 7.911], [7.666, 4.291, 5.636], [4.948, 7.232, 12.242], [9.73, 7.758, 7.316], [4.247, 1.291, 11.864], [4.166, 2.169, 7.927], [7.173, 0.548, 12.045], [9.373, 4.705, 7.57], [10.157, 3.518, 15.881], [3.176, 0.288, 12.564], [2.609, 9.228, 12.289], [4.89, 8.663, 6.188], [0.214, 6.089, 11.719], [6.94, 8.833, 14.112], [5.579, 5.867, 9.411], [6.031, 7.736, 13.343], [7.01, 10.265, 10.629], [3.679, 10.112, 8.026], [10.27, 10.38, 7.043], [7.47, 0.129, 9.124], [9.988, 9.17, 8.057], [6.169, 7.696, 6.644], [6.127, 0.39, 8.208], [5.243, 7.413, 9.31], [3.957, 4.29, 11.508], [9.416, 6.224, 5.286], [9.2, 7.764, 5.781], [9.718, 3.35, 9.949], [2.437, 4.775, 11.353], [3.558, 7.942, 12.611], [2.651, 9.421, 10.65], [2.315, 8.427, 9.444], [8.571, 9.499, 8.734], [10.389, 3.931, 8.582], [5.438, 7.888, 10.835], [8.151, 1.591, 9.104], [7.188, 3.802, 10.344], [9.175, 7.672, 13.231], [7.599, 9.944, 13.146], [9.216, 4.729, 5.94], [3.746, 9.859, 6.406], [6.428, 7.874, 8.267], [5.076, 3.48, 5.778], [2.205, 9.547, 5.866], [0.645, 10.102, 5.71], [0.906, 2.618, 6.041], [0.977, 9.071, 8.677], [0.717, 1.18, 5.238], [3.739, 7.797, 8.792], [3.995, 2.358, 6.307], [5.842, 6.102, 6.345], [2.51, 2.918, 5.915], [4.596, 0.791, 8.689], [4.373, 1.021, 10.26], [0.59, 2.769, 7.661], [10.373, 3.712, 5.364], [1.859, 7.073, 10.149], [10.183, 8.895, 5.015], [6.146, 9.703, 15.289], [5.718, 1.093, 12.487], [4.76, 5.58, 12.177], [9.653, 5.86, 23.382], [7.707, 4.898, 17.737], [0.789, 11.386, 19.711], [2.988, 6.766, 15.352], [0.904, 1.725, 23.675], [6.153, 9.633, 24.772], [2.649, 4.387, 24.774], [6.153, 11.107, 23.383], [2.376, 1.991, 19.443], [9.685, 3.473, 21.105], [6.152, 3.135, 23.189], [4.376, 4.568, 21.342], [4.361, 9.705, 20.868], [4.401, 3.09, 25.147], [0.902, 3.095, 25.147], [4.414, 2.054, 21.531], [5.971, 3.26, 21.138], [9.652, 4.389, 24.774], [2.654, 11.11, 23.388], [9.697, 8.62, 21.074], [6.149, 4.386, 24.774], [7.792, 4.464, 21.275], [0.902, 8.343, 25.148], [9.656, 9.638, 24.776], [6.085, 8.723, 20.942], [2.653, 3.137, 23.189], [7.79, 1.964, 21.574], [4.402, 1.723, 23.674], [4.4, 6.972, 23.668], [7.897, 11.221, 19.988], [6.156, 8.384, 23.185], [4.415, 7.243, 21.563], [7.898, 3.09, 25.145], [9.952, 9.001, 17.732], [6.536, 2.248, 19.326], [2.678, 3.254, 21.02], [7.903, 8.34, 25.141], [0.902, 6.976, 23.671], [7.772, 5.808, 19.849], [0.898, 5.537, 25.201], [6.0, 4.597, 19.444], [0.817, 7.22, 21.526], [8.024, 2.452, 14.337], [4.401, 5.531, 25.195], [1.007, 5.982, 19.848], [2.737, 4.125, 16.072], [9.658, 3.139, 23.191], [2.653, 9.636, 24.774], [2.666, 4.732, 19.505], [0.996, 10.238, 17.979], [6.138, 7.133, 19.674], [9.48, 10.045, 19.484], [7.901, 5.533, 25.197], [7.877, 9.761, 21.408], [9.655, 11.11, 23.387], [1.363, 6.139, 17.545], [8.162, 7.186, 21.335], [6.152, 5.857, 23.382], [2.771, 8.634, 21.142], [1.078, 9.771, 20.937], [4.404, 8.338, 25.141], [2.651, 8.387, 23.187], [9.663, 8.389, 23.188], [8.044, 9.713, 17.198], [7.901, 6.972, 23.67], [0.853, 1.981, 21.546], [2.649, 5.859, 23.386], [7.902, 1.722, 23.674], [4.404, 10.78, 25.199], [7.901, 10.782, 25.2], [0.905, 10.785, 25.204], [4.34, 5.975, 19.9], [8.207, 1.774, 11.707], [2.27, 2.652, 14.232], [0.956, 4.497, 21.296], [2.0, 9.882, 15.989], [0.411, 6.51, 14.298], [5.18, 10.983, 17.442], [9.479, 6.956, 16.697], [2.702, 7.31, 19.648], [2.806, 5.739, 16.663], [7.769, 2.256, 17.135], [5.62, 8.152, 17.477], [4.209, 5.932, 17.664], [9.209, 6.76, 15.005], [6.78, 3.425, 17.84], [10.098, 7.62, 19.25], [9.621, 2.176, 14.886], [2.433, 9.526, 14.376], [6.24, 9.663, 17.174], [9.767, 11.167, 15.759], [0.189, 2.092, 13.518], [6.582, 9.873, 19.23], [9.581, 2.075, 19.621], [9.662, 5.023, 19.649], [1.077, 8.595, 12.506], [5.402, 3.508, 16.873], [8.464, 5.31, 14.771], [3.416, 2.356, 17.541], [0.467, 8.89, 15.946], [3.166, 9.128, 16.936], [2.173, 1.101, 16.029]]}, "run_times": ["melt and quench of 2 cells with the learned potential PET-MAD, 64 runs (174 atoms): 2,402 to 5,936 s each on 4 vCPUs (AMD EPYC, Intel Xeon).", "r²SCAN relaxation, 128 runs (174 atoms): 200 to 1,229 s each on 16 vCPUs (AMD EPYC, Intel Xeon).", "HSE06 single point, 3 runs (174 atoms): 1,116 to 1,695 s each on 16 vCPUs (Intel Xeon)."]}